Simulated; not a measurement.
{"material": "amorphous SiO₂/largely crystalline HfO₂ with an oxide layer of 75% Mo and 25% Ta", "family": "dipole layers between amorphous silica and largely crystalline hafnia", "design": {"dopant": "Ta", "codopant": "Mo", "share": 75}, "added_cations_1e14_per_cm2": {"Mo": 5.44, "Ta": 1.81}, "method": "Learned potentials made this structure. NEP89 quenched the two films, and PET-MAD relaxed them, and then, with every mass set to 25 u, melted the middle of the stack at 5000 K, held it at 3200 K for 4.5 ps, cooled it to 1400 K in 9 ps and then to 100 K, and relaxed it. r²SCAN at 500 eV (PAW, Γ point, dipole correction) then relaxed it for up to 12 steps, towards 0.12 eV/Å. Atoms tagged 0 stayed where the potentials put them, and those tagged 2 moved as one body. The undoped stacks' and crystalline oxides' values were calculated beforehand in the DFT code, with the same PAW files. A threshold shift is the vacuum step of a blank, which is the same stack with a layer of HfO₂, less this stack's.", "check_against_measurements": "This method missed its check: for six elements, differences between mean shifts were 0.32 V off, where 0.25 was allowed and predicting no change gives 0.44. That supports a large change's direction, and not its size. The other quantities are unchecked. No measured shift was compared for Mo.", "limits": "There is no silicon channel, gate metal or fixed charge, and the layer was put at the interface by hand. The potentials have no explicit long-range electrostatics. PET-MAD's energies favour large dipoles more than r²SCAN's do, so it probably exaggerates differences between layers. The slab's free faces can set its gap. The melt's height is fixed by an assumed volume for each oxide, which the added thickness mostly repeats.", "note": "This is one small glass. Its step scatters from glass to glass by 0.6 to 1.2 V, depending on the layer, so only the mean of many is a prediction. A state's shares are as the DFT code divides it among the atoms, and another division would give other shares.", "zero_of_the_shifts": "The blank only adds HfO₂ to HfO₂, which should shift nothing, yet its vacuum step lies 0.26 ± 0.05 V from that of the stack with no layer, for an unknown cause. So the zero of these shifts is unsure by about that much, and those from the blank were mostly more negative than the measured ones.", "threshold_shift_of_all_cells_V": {"mean": -0.42, "standard_error": 0.08, "cells": 127, "mean_from_the_stack_with_no_layer": -0.156}, "r2SCAN": {"vacuum_step_hafnia_less_silica_eV": -0.087, "slab_gap_eV": 2.001, "highest_filled_state_shares": {"O": 0.94, "Si": 0.0, "Hf": 0.06, "Ta": 0.0, "Mo": 0.0}, "lowest_empty_state_shares": {"O": 0.37, "Si": 0.02, "Hf": 0.01, "Ta": 0.01, "Mo": 0.59}, "threshold_shift_V": -0.367, "largest_force_left_eV_per_angstrom": 0.089, "dopants": {"Mo": {"effective_coordination_number": 3.87, "oxygen_bond_angstrom": 1.781, "share_of_its_oxygens_on_Si": 0.27, "share_of_its_oxygens_on_Hf": 0.46}, "Ta": {"effective_coordination_number": 4.29, "oxygen_bond_angstrom": 1.893, "share_of_its_oxygens_on_Si": 0.11, "share_of_its_oxygens_on_Hf": 0.56}}, "Si_O_Si_bridges": 42, "oxygens_on_one_Si": 12, "O_O_bonds": 0}, "structure_from_the_learned_potentials": {"cell_angstrom": [10.5, 10.5, 31.0], "elements": "O O Si Si Si O O O Si O O Si O O Si O Si O Si Si O O O O O Si O Si O O O O Si O Si Si O O Si O O O O Si O O O O O O Si O O Si O O O O O O Si O Si O Si Si O O O Si Si O O O O O O O Hf O O Hf O Hf O Hf Hf O Hf O Hf Hf O O Hf O O O Hf O O O O O O Hf O O Hf O O Hf O O Hf O Hf O Hf O Hf Hf Hf O Hf O Hf O O O Hf O O O O O O O O O Hf O O Hf O O Ta O Ta O O O O O Mo O Mo O O O O O O Mo O Mo O Mo O O O O Mo O O", "tags": "1110001110011001101110100001111000000010001001111010111100111110101110002211112111212211122112112221222112211121111121111221221112121211221111121111111111111111111111111111111", "positions_angstrom": [[6.272, 1.3, 10.983], [9.348, 0.271, 11.113], [0.536, 5.969, 11.168], [5.177, 0.056, 7.046], [10.236, 8.836, 7.432], [8.065, 0.122, 8.745], [10.442, 7.705, 15.053], [1.623, 10.255, 10.555], [8.041, 3.434, 12.946], [1.141, 4.42, 7.825], [4.697, 5.555, 5.865], [10.224, 2.85, 11.123], [8.66, 3.095, 11.462], [2.021, 5.082, 5.46], [1.091, 3.98, 6.259], [1.108, 6.279, 9.662], [5.156, 0.976, 9.843], [6.965, 6.523, 7.008], [8.943, 9.849, 9.862], [4.739, 4.057, 9.465], [9.56, 6.626, 11.448], [5.476, 10.496, 8.609], [7.997, 6.598, 9.388], [4.266, 1.364, 6.647], [8.49, 2.088, 7.016], [3.159, 6.142, 5.991], [2.283, 10.496, 5.675], [5.838, 1.495, 12.534], [0.374, 4.33, 11.217], [0.187, 2.058, 9.75], [4.677, 2.438, 9.319], [9.384, 10.019, 6.636], [2.674, 8.983, 6.189], [4.204, 9.258, 6.766], [2.622, 1.268, 6.659], [8.585, 3.684, 6.672], [8.774, 4.814, 7.853], [2.877, 6.382, 7.578], [1.6, 1.197, 9.746], [6.706, 0.15, 6.439], [2.934, 7.616, 5.307], [1.292, 8.655, 7.02], [0.3, 9.64, 13.115], [8.154, 0.487, 7.167], [1.854, 2.555, 6.08], [8.093, 8.756, 10.676], [3.226, 4.66, 9.489], [8.639, 0.365, 13.725], [4.446, 2.371, 12.751], [9.471, 7.399, 7.239], [0.74, 9.044, 14.582], [7.084, 4.106, 6.081], [6.758, 6.816, 11.612], [9.849, 0.355, 12.64], [6.965, 2.31, 13.309], [7.366, 3.646, 19.399], [10.009, 3.853, 5.826], [5.543, 4.683, 8.229], [4.09, 0.096, 10.642], [4.494, 7.587, 14.305], [8.138, 7.171, 10.859], [5.63, 4.443, 10.766], [2.915, 9.962, 11.537], [2.164, 1.002, 8.219], [5.996, 5.442, 11.991], [2.068, 5.464, 8.641], [0.248, 1.81, 12.37], [2.429, 2.144, 10.838], [2.844, 0.337, 12.936], [8.352, 6.4, 7.871], [6.032, 5.204, 6.755], [10.206, 9.215, 9.012], [9.355, 3.338, 24.048], [1.849, 10.199, 23.43], [3.486, 0.281, 15.754], [2.049, 6.062, 17.273], [7.65, 4.123, 16.636], [6.316, 1.196, 20.759], [3.292, 8.599, 23.878], [10.394, 8.269, 21.338], [5.056, 7.103, 20.239], [4.134, 9.536, 14.164], [9.934, 8.683, 25.693], [5.959, 3.809, 22.942], [1.88, 1.604, 25.354], [3.061, 1.563, 23.692], [0.189, 6.758, 16.72], [4.898, 5.665, 22.744], [4.023, 5.471, 20.67], [4.109, 3.381, 23.844], [8.666, 1.42, 23.844], [0.443, 10.156, 21.576], [7.564, 8.903, 19.612], [6.79, 4.755, 24.589], [5.875, 10.489, 22.807], [3.693, 1.508, 21.754], [9.746, 7.033, 23.807], [7.192, 7.746, 25.62], [5.917, 6.619, 24.668], [5.902, 9.446, 15.453], [9.86, 10.174, 23.553], [1.484, 3.555, 23.555], [1.961, 8.651, 25.508], [7.724, 4.346, 22.122], [7.945, 6.578, 20.386], [0.606, 6.925, 25.268], [1.703, 6.814, 23.57], [9.326, 1.144, 21.703], [6.586, 7.818, 21.32], [2.5, 5.069, 21.836], [1.872, 5.03, 25.578], [4.678, 2.112, 20.223], [4.226, 1.392, 18.331], [5.201, 3.807, 21.02], [9.377, 7.928, 19.48], [2.074, 10.119, 20.485], [8.7, 5.242, 23.809], [7.202, 6.618, 15.174], [8.914, 4.84, 20.499], [5.089, 9.467, 21.123], [1.106, 6.539, 21.488], [3.003, 5.175, 23.869], [0.492, 3.387, 25.249], [8.794, 6.67, 17.612], [8.362, 8.542, 24.214], [9.876, 1.422, 25.536], [3.462, 8.649, 20.245], [10.102, 5.204, 22.084], [9.926, 10.078, 19.648], [7.359, 10.336, 24.212], [10.065, 10.487, 17.442], [9.896, 5.213, 25.589], [3.529, 4.061, 19.117], [5.376, 8.39, 23.431], [7.387, 6.936, 23.12], [7.597, 9.465, 22.017], [3.922, 6.766, 24.93], [4.288, 0.023, 24.116], [3.438, 9.187, 18.12], [10.368, 4.901, 15.96], [8.046, 0.257, 20.322], [6.656, 1.942, 23.295], [10.42, 6.198, 19.76], [0.668, 10.272, 25.142], [5.87, 6.313, 17.587], [1.744, 3.28, 16.817], [0.152, 3.203, 15.355], [0.033, 8.488, 17.828], [8.395, 3.002, 18.04], [2.813, 8.103, 22.032], [9.793, 2.054, 16.538], [2.492, 5.762, 14.587], [1.606, 6.602, 12.206], [2.538, 4.112, 12.546], [7.289, 0.012, 15.147], [8.462, 9.824, 16.306], [7.286, 5.959, 16.725], [0.583, 10.18, 15.71], [4.516, 5.754, 12.593], [6.879, 1.46, 15.908], [2.535, 6.799, 19.942], [5.715, 0.107, 13.333], [1.68, 2.498, 14.352], [3.112, 0.282, 17.479], [8.341, 1.114, 18.436], [3.149, 6.746, 13.393], [7.136, 4.763, 12.93], [2.589, 2.452, 12.7], [3.469, 8.582, 12.163], [9.832, 3.737, 18.89], [9.281, 3.409, 14.015], [2.275, 8.526, 14.456], [2.905, 4.477, 17.406], [1.476, 0.758, 17.914], [4.223, 4.383, 16.365]]}, "structure_after_r2SCAN": {"cell_angstrom": [10.5, 10.5, 31.0], "elements": "O O Si Si Si O O O Si O O Si O O Si O Si O Si Si O O O O O Si O Si O O O O Si O Si Si O O Si O O O O Si O O O O O O Si O O Si O O O O O O Si O Si O Si Si O O O Si Si O O O O O O O Hf O O Hf O Hf O Hf Hf O Hf O Hf Hf O O Hf O O O Hf O O O O O O Hf O O Hf O O Hf O O Hf O Hf O Hf O Hf Hf Hf O Hf O Hf O O O Hf O O O O O O O O O Hf O O Hf O O Ta O Ta O O O O O Mo O Mo O O O O O O Mo O Mo O Mo O O O O Mo O O", "tags": "1110001110011001101110100001111000000010001001111010111100111110101110002211112111212211122112112221222112211121111121111221221112121211221111121111111111111111111111111111111", "positions_angstrom": [[6.321, 1.303, 10.961], [9.349, 0.317, 11.089], [0.567, 5.991, 11.176], [5.177, 0.056, 7.046], [10.236, 8.836, 7.432], [8.065, 0.122, 8.745], [10.472, 7.788, 15.034], [1.64, 10.292, 10.548], [8.08, 3.503, 12.933], [1.141, 4.42, 7.825], [4.697, 5.555, 5.865], [10.241, 2.888, 11.132], [8.677, 3.189, 11.432], [2.021, 5.082, 5.46], [1.091, 3.98, 6.259], [1.114, 6.285, 9.655], [5.182, 0.989, 9.842], [6.965, 6.523, 7.008], [8.954, 9.863, 9.864], [4.742, 4.072, 9.472], [9.58, 6.62, 11.45], [5.476, 10.496, 8.609], [8.023, 6.624, 9.384], [4.266, 1.364, 6.647], [8.49, 2.088, 7.016], [3.159, 6.142, 5.991], [2.283, 10.496, 5.675], [5.909, 1.521, 12.514], [0.434, 4.349, 11.249], [0.204, 2.102, 9.751], [4.708, 2.452, 9.322], [9.384, 10.019, 6.636], [2.674, 8.983, 6.189], [4.204, 9.258, 6.766], [2.622, 1.268, 6.659], [8.585, 3.684, 6.672], [8.774, 4.814, 7.853], [2.877, 6.382, 7.578], [1.609, 1.234, 9.748], [6.706, 0.15, 6.439], [2.934, 7.616, 5.307], [1.292, 8.655, 7.02], [0.317, 9.669, 13.054], [8.154, 0.487, 7.167], [1.854, 2.555, 6.08], [8.129, 8.77, 10.696], [3.224, 4.654, 9.476], [8.657, 0.376, 13.712], [4.542, 2.416, 12.74], [9.471, 7.399, 7.239], [0.747, 9.131, 14.548], [7.084, 4.106, 6.081], [6.788, 6.832, 11.596], [9.855, 0.39, 12.619], [7.058, 2.316, 13.279], [7.309, 3.781, 19.244], [10.009, 3.853, 5.826], [5.543, 4.683, 8.229], [4.12, 0.117, 10.645], [4.507, 7.7, 14.329], [8.171, 7.183, 10.86], [5.611, 4.485, 10.776], [2.93, 10.014, 11.535], [2.164, 1.002, 8.219], [6.004, 5.482, 11.992], [2.068, 5.464, 8.641], [0.233, 1.841, 12.369], [2.459, 2.171, 10.815], [2.878, 0.417, 12.914], [8.352, 6.4, 7.871], [6.032, 5.204, 6.755], [10.206, 9.215, 9.012], [9.394, 3.496, 23.95], [1.889, 10.356, 23.332], [3.463, 0.444, 15.693], [2.138, 6.212, 17.167], [7.665, 4.288, 16.502], [6.427, 1.38, 20.593], [3.331, 8.756, 23.78], [10.48, 8.422, 21.245], [5.114, 7.269, 20.15], [4.154, 9.644, 14.198], [9.973, 8.84, 25.595], [5.997, 3.964, 22.856], [1.919, 1.761, 25.256], [3.1, 1.72, 23.594], [0.236, 6.874, 16.715], [4.944, 5.83, 22.651], [4.074, 5.646, 20.573], [4.148, 3.538, 23.746], [8.706, 1.577, 23.746], [0.514, 10.318, 21.493], [7.63, 9.046, 19.521], [6.83, 4.912, 24.491], [5.894, 10.671, 22.712], [3.964, 1.608, 21.726], [9.785, 7.19, 23.709], [7.232, 7.903, 25.522], [5.956, 6.776, 24.57], [5.862, 9.647, 15.531], [9.9, 10.331, 23.455], [1.524, 3.712, 23.457], [2.0, 8.808, 25.41], [7.762, 4.485, 22.01], [8.01, 6.728, 20.317], [0.646, 7.082, 25.17], [1.743, 6.972, 23.472], [9.392, 1.311, 21.606], [6.634, 7.988, 21.228], [2.548, 5.229, 21.731], [1.912, 5.187, 25.48], [4.797, 2.274, 20.122], [4.261, 1.586, 18.237], [5.227, 3.971, 20.938], [9.43, 8.071, 19.413], [2.161, 10.328, 20.418], [8.739, 5.4, 23.711], [7.194, 6.827, 15.105], [8.942, 4.976, 20.403], [5.16, 9.642, 21.006], [1.153, 6.676, 21.38], [3.043, 5.332, 23.771], [0.531, 3.544, 25.151], [8.808, 6.806, 17.53], [8.402, 8.699, 24.116], [9.915, 1.579, 25.438], [3.524, 8.822, 20.164], [10.134, 5.362, 21.959], [9.996, 10.222, 19.569], [7.399, 10.493, 24.114], [10.108, 10.638, 17.395], [9.936, 5.37, 25.491], [3.616, 4.266, 18.978], [5.416, 8.548, 23.333], [7.428, 7.095, 23.024], [7.637, 9.64, 21.919], [3.961, 6.923, 24.832], [4.327, 0.18, 24.018], [3.486, 9.352, 18.042], [10.412, 5.031, 15.915], [8.12, 0.395, 20.248], [6.711, 2.101, 23.168], [10.474, 6.333, 19.62], [0.707, 10.429, 25.044], [5.895, 6.457, 17.515], [1.836, 3.423, 16.71], [0.222, 3.346, 15.304], [0.076, 8.633, 17.748], [8.361, 3.129, 17.914], [2.874, 8.27, 21.933], [9.855, 2.191, 16.456], [2.52, 5.83, 14.533], [1.636, 6.653, 12.186], [2.703, 4.186, 12.384], [7.312, 0.112, 15.152], [8.469, 9.904, 16.291], [7.302, 6.117, 16.635], [0.563, 10.313, 15.62], [4.553, 5.86, 12.61], [7.02, 1.599, 15.912], [2.586, 6.976, 19.843], [5.768, 0.138, 13.321], [1.763, 2.666, 14.261], [3.144, 0.453, 17.431], [8.403, 1.244, 18.344], [3.182, 6.86, 13.38], [7.108, 4.783, 12.949], [2.687, 2.543, 12.658], [3.467, 8.629, 12.15], [9.794, 3.865, 18.776], [9.334, 3.528, 13.966], [2.291, 8.63, 14.448], [3.006, 4.638, 17.271], [1.498, 0.907, 17.852], [4.322, 4.553, 16.224]]}, "run_times": ["melt and quench of 2 cells with the learned potential PET-MAD, 64 runs (175 atoms): 2,414 to 6,155 s each on 4 vCPUs (AMD EPYC, Intel Xeon).", "r²SCAN relaxation, 128 runs (175 atoms): 132 to 1,248 s each on 16 vCPUs (AMD EPYC, Intel Xeon).", "HSE06 single point, 4 runs (175 atoms): 655 to 1,782 s each on 16 vCPUs (AMD EPYC, Intel Xeon)."]}